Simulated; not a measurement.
{"formula": "PbCu2F6", "space_group": "C2/m", "property": "band gap", "method": {"name": "HSE06, without phonons or spin–orbit coupling, but for the values that name the coupling", "program": "dft", "known_error": "In our tests on 44 magnetic insulators of 3d metals, HSE06 missed the measured gap, mostly an edge of absorption, by 0.7 eV on average, and was usually too wide."}, "notes": ["Whether the gap is direct is judged in the zone of the magnetic cell, which is twice as large as the crystal's primitive cell and folds its bands.", "Excitations within a partly filled d shell can absorb light far below this gap.", "That is with the moments along c, and is only an estimate, since a magnet's band edges may be other states in the two methods.", "The remaining notes are on the crystal's structure and ground state.", "r²SCAN can choose the wrong magnetic order, or give one to a crystal that really has none."], "caution": "The crystal's structure or ground state is in some doubt; see the notes after the results.", "values": {"band_gap_eV": 4.37, "gap_type": "indirect", "least_direct_gap_eV": 4.41, "band_gap_with_spin_orbit_eV": 4.35, "sizes_of_the_largest_moments_within_atomic_spheres_μB": {"Cu": 0.82}}, "structure": {"cell": {"a": 5.692, "b": 8.813, "c": 5.241, "beta": 94.43}, "sites": [["Pb", "2a", 0, 0, 0], ["Cu", "4h", 0, 0.3315, 0.5], ["F", "4i", 0.3714, 0, 0.2939], ["F", "8j", 0.1612, 0.1867, 0.7146]], "relaxed_in": "r²SCAN", "starting_structure": "a calculated one from the Alexandria database"}, "ground_state": {"method": "r²SCAN", "program": "dft", "energy_above_hull_meV_per_atom": 31, "band_gap_eV": 1.44, "band_gap_with_spin_orbit_eV": 1.41, "magnetic_order": "antiferromagnetic"}, "notes_on_the_results": {"notes": ["The gap with spin–orbit coupling is HSE06's, less the 0.02 eV that the coupling takes from the gap in r²SCAN on this structure.", "The remaining notes are on the crystal's structure and ground state.", "The crystal's relaxation began in space group P-31m with 9 atoms in the primitive cell, and didn't keep that symmetry.", "Against the structure on which the magnetic orders were first compared, the lowest one's relaxation strains the crystal by up to 8.2% and shifts atoms by up to 0.13 Å."]}, "run_times": {"this_property": ["HSE06 single point with band energies, 2 runs (18 atoms, 32 k-points, spin-polarised): 17 s (bands at 1 k-point) and 50 s (bands at 2 k-points) on 16 vCPUs."]}}